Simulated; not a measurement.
{"formula": "Rb2B12H12", "space_group": "Fm-3", "property": "band gap", "method": {"name": "HSE06, without phonons or spin–orbit coupling, but for the values that name the coupling", "program": "dft"}, "notes": ["HSE06's band edges were sought on its k-mesh, at points where the ground state's bands lie at or near their edges, and where its own levels pointed to a narrower gap. So a place that symmetry doesn't fix is usually taken from those bands, and is only rough.", "Coordinates of k are in the reciprocal axes of the conventional cell."], "values": {"band_gap_eV": 6.67, "gap_type": "indirect, but nearly direct", "valence_top_at": "near k = (1, 0.36, 0)", "conduction_bottom_at": "Γ", "least_direct_gap_eV": 6.69, "least_direct_gap_at": "Γ", "band_gap_with_spin_orbit_eV": 6.67}, "structure": {"cell": {"a": 10.843}, "sites": [["Rb", "8c", 0.25, 0.25, 0.25], ["B", "48h", 0, 0.0816, 0.1326], ["H", "48h", 0, 0.1384, 0.2273]], "relaxed_in": "r²SCAN", "starting_structure": "a calculated one from the Materials Project"}, "ground_state": {"method": "r²SCAN", "program": "dft", "energy_above_hull_meV_per_atom": 0, "band_gap_eV": 6.02, "magnetic_order": "none"}, "notes_on_the_results": {"notes": ["Spin–orbit coupling doesn't change the gap in r²SCAN on this structure, and so is taken not to change HSE06's."], "on_the_method": {"known_error": "In our tests on 19 crystals other than halides to which it gave over 6 eV, HSE06 missed the measured gap, mostly an edge of absorption, by 0.65 eV on average, and was usually too narrow."}}, "run_times": {"this_property": ["HSE06 single point with band energies (26 atoms, 16 k-points, bands at 3 k-points): 14 s on 16 vCPUs (AMD EPYC).", "r²SCAN+SOC single point with band energies (26 atoms, 3×3×3 k-mesh, with a search for the band edges over many further k-points): 8 s on 16 vCPUs (AMD EPYC).", "Together these used 5.9 vCPU-minutes.", "Of these, the runs added for a study of the band edges with spin–orbit coupling (methods run: r²SCAN+SOC) used 2.1 vCPU-minutes.", "A calculation may also rest on runs that weren't added for it."]}}